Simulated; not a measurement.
{"formula": "PdPtB", "space_group": "Pmn2_1", "property": "plasma frequency and Fermi velocity", "method": {"name": "r²SCAN", "program": "The DFT code and BoltzTraP2 26.3.1", "known_error": "In our tests on 28 metals, its plasma frequencies missed the measured ones by 13% in the median and were mostly too high, most of all in the magnets Fe and FeSn, at 1.7 and 2.6 times the measured."}, "notes": ["BoltzTraP2 interpolated the bands from 420 irreducible k-points. The sums over the Fermi surface are at 300 K, without spin–orbit coupling. The plasma frequency is Drude's, unscreened. All electrons are taken to have one mean free path λ, which isn't calculated. Correlations that make electrons heavier are left out."], "structure": {"cell": {"a": 3.218, "b": 4.431, "c": 5.448}, "sites": [["Pd", "2a", 0, 0.0033, 0], ["Pt", "2a", 0, 0.495, 0.3231], ["B", "2a", 0, 0.7316, 0.6616]], "relaxed_in": "r²SCAN", "starting_structure": "a calculated one from the Open Quantum Materials Database"}, "values": {"plasma_frequency_eV": 5.65, "rms_fermi_velocity_1e5_m_per_s": 8.42, "resistivity_times_mean_free_path_1e-16_ohm_m2": 13.3, "lowest_plasma_frequency_eV": 4.43, "highest_plasma_frequency_eV": 6.71, "resistivity_times_mean_free_path_along_best_axis_1e-16_ohm_m2": 9.29, "resistivity_times_mean_free_path_along_worst_axis_1e-16_ohm_m2": 20.7}, "ground_state": {"method": "r²SCAN", "program": "dft", "energy_above_hull_meV_per_atom": 9, "magnetic_order": "none"}, "notes_on_the_results": {"notes": ["The plasma frequency is 6.71 eV along c, 5.58 along b and 4.43 along a, with a root mean square of 5.65. On their own k-mesh, these sums have 0.22 states per eV and atom at the Fermi level.", "The resistivity times λ is 9.29 × 10⁻¹⁶ Ω m² along c, 14.4 along b and 20.7 along a, with a harmonic mean of 13.3.", "The remaining notes are on the crystal's structure and ground state.", "The crystal lies 9 meV per atom above another structure of this formula, one from Alexandria in space group Pmn2_1 too but with its atoms arranged differently."]}, "run_times": {"this_property": ["r²SCAN single point with band energies, 2 runs (6 atoms, 540 k-points): 21 s (bands at 168 k-points) and 29 s (bands at 320 k-points) on 4 vCPUs (AMD EPYC).", "r²SCAN single point with band energies (6 atoms, 540 k-points, bands at 420 k-points): 12 s on 16 vCPUs (AMD EPYC).", "BoltzTraP2, band interpolation and Boltzmann transport, 2 runs (6 atoms, 2 bands): 7 s (168 irreducible k-points) and 8 s (420 irreducible k-points) on 4 vCPUs (AMD EPYC).", "Together these used 7.5 vCPU-minutes."]}}